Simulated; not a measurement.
{"property": "formation energy and charge levels of a defect in a 2D semiconductor or insulator", "host": "monolayer MoSe₂ (2H)", "formula": "MoSe2", "defect": "Ag on a site of Se", "symbol": "Ag_Se", "series": ["Atoms on a site of Se, in monolayer MoSe₂, with what is put in changing", "Monolayers with Ag on the site of an anion, with the host changing"], "method": "Plane-wave PAW DFT in our DFT code, on a free-standing monolayer that repeats only in its plane, with no symmetry and no vibrations. r²SCAN+rVV10 made 64 rough relaxations in a cell of 48 sites at one k-point, from different sites, remade bonds, random moves and net spins, and from the lowest neutral shapes among 120 relaxations in the learned potential PET-MAD and in another. r²SCAN+rVV10 relaxed the lowest few at each charge in the main cell of 108 sites at Γ, and HSE06, which has no dispersion here, relaxed the lowest few of those, and each charge's shape at the next. r²SCAN+rVV10 also tried HSE06's lowest. rev-vdW-DF2 relaxed only r²SCAN+rVV10's lowest, or failing that HSE06's. Each of these three functionals has its own lattice, which is held. Forces were brought under 0.025 eV/Å. The charges from −2 to +2 were tried. The screened hybrid is a single point on HSE06's structure. It is r²SCAN with a share of exact exchange that follows the sheet's calculated screening, from 6% at short range to 100% at long range. Spin–orbit coupling is only in the values that name it, which are single points with any moment along the normal. Each listed charge's lowest state in the main cell was tested by our DFT code's search for lower electronic states. A charged cell is corrected to a lone defect by our own form of the dielectric-slab correction (after Komsa and others, Phys. Rev. X 4, 031044), with r²SCAN+rVV10's static polarisabilities and the far atoms' potentials.", "lab_check_and_known_error": "This kind missed its lab check for levels, sites and ionisation energies, and passed it for the type of doping. The levels were measured by tunnelling in Mo and W dichalcogenides on substrates, while these sheets are free, and are themselves uncertain by 0.1 to 0.35 eV. With spin–orbit shifts added, HSE06's one-electron levels missed 21 measured depths by 0.30 eV on average (14% of the gap, against a mark of 10%), mostly by being shallower, and ordered 87% of clearly different pairs rightly. Its charge transition levels missed 12 by 0.29 eV (15%), the screened hybrid's by 0.27 (14%), and both ordered only 55% rightly. HSE06 had the measured type of doping in 24 of 26 cases, and the site, shape or spin in 10 of 14, some of them measured on thicker crystals, and two hosts' ionisation energies missed by 3% on average. Before doubtful measurements were set aside those were 25 of 29, 10 of 15 and, for three hosts, 6%. No formation energy was checked against a measurement. In r²SCAN+rVV10, and mostly in Mo and W dichalcogenides, a cell about twice as large moved formation energies and levels by 0.02 eV on average (under 1% of the mean energy or gap), though a shallow carrier's can move by 0.2. In that functional VASP repeated 49 formation energies to 0.02 eV on average (0.7% of their mean size), and 99 levels to under 0.01 eV (0.3% of the gap). In 59 cases from across this kind, a search with three times the starts found an HSE06 state that was over 0.1 eV lower (4% of a typical gap) at 10 of 195 charges, by up to 0.85 eV, though at none in a Mo or W dichalcogenide.", "definitions": "A defect counts as named while its guests stay near their sites and no other atom leaves its own by most of a bond. Other defects of the same atoms, such as swaps, weren't searched in full. Charge transition levels are thermodynamic, between the lowest shapes and spins found at each charge, and include the weakly screened energy of charging a sheet in vacuum. Of the band gaps, only the screened hybrid's and G₀W₀'s have that energy too, so a level just beyond another method's edge (a negative depth) can be inside a free sheet's gap. The screened hybrid's depths can be a few tenths of an eV too large, as its gap is mostly wider than G₀W₀'s and lacks spin–orbit coupling. A substrate or a dielectric would narrow the gap, and make donors and acceptors shallower. A carrier spreads over the cell if its mean weight on the outer half of the atoms is over 60% of that on all. A charge that is only such a carrier isn't counted, and a method that doesn't hold a charge has no value for its levels. A defect that is positive at mid-gap acts as a donor, and one that is negative as an acceptor, while a neutral one may still be a deep trap. There two charges are given where a level lies within 0.1 eV, and a neutral defect's spread carrier counts as given up. The screening length is 2π times the in-plane polarisability. One-electron levels are Kohn–Sham eigenvalues above that method's valence band, aligned by the far atoms with no charge correction. They're among the ten bands on either side of the last filled one, less those that spread over the cell. Without spin or spin–orbit coupling each holds two electrons. HSE06's solid reservoirs have r²SCAN+rVV10's cells, which are scaled to its own minimum unless they hold layers, chains or molecules. In a limit that is rich in one of the host's elements, the monolayer sets the other's, and no further compound is considered. A method in which the monolayer is unstable against its elements has no such limits. Heights count from the bent sheet, and nearest atoms are in Å from the defect's middle, with z along the normal. Moments are Hirshfeld's. A small v is a vacancy.", "notes": ["At the charge +2, r²SCAN+rVV10 didn't hold a further hole at the defect.", "In HSE06 the level to the charge -2 lies well inside the conduction band, and isn't listed."], "host_values": {"lattice_constants_Å": {"HSE06": [3.281], "r²SCAN+rVV10": [3.304], "rev-vdW-DF2": [3.304]}, "bonds_in_HSE06_Å": {"Mo–Se": [2.51]}, "band_gap_eV": {"HSE06": 1.98, "screened hybrid": 2.44, "r²SCAN+rVV10": 1.57, "rev-vdW-DF2": 1.49, "r²SCAN+rVV10 with spin–orbit coupling": 1.46, "G₀W₀ from r²SCAN, on HSE06's structure": 2.18}, "valence_band_from_the_vacuum_eV": {"HSE06": -5.72, "screened hybrid": -5.99, "r²SCAN+rVV10": -5.58, "rev-vdW-DF2": -5.53, "r²SCAN+rVV10 with spin–orbit coupling": -5.48}, "static_screening_length_in_r²SCAN+rVV10_Å": 49.5, "carriers_trapped_by_the_perfect_sheet": {"about": "In the same cells and methods, the sheet with no defect was searched for a pair of holes or of electrons that traps itself, from joined atoms and broken bonds, and in HSE06 for a single carrier, from a few distortions. A positive depth means that they are lower trapped than in the band, and a negative one that the state is metastable. No barrier to trapping was calculated, and none of this was checked against a measurement.", "states": [{"carriers": "an electron", "structure_in_HSE06": "No bond is made or broken. The largest moment is 0.53 μB, on Mo.", "transition": "(0/-1)", "below_the_conduction_band_eV": {"HSE06": -0.29, "screened hybrid": -0.07}}]}, "formation_energy_eV_per_formula_unit": {"HSE06": -2.31, "r²SCAN+rVV10": -2.05, "rev-vdW-DF2": -1.85}}, "formation_energy_when_neutral_eV": {"from fcc Ag and solid Se (P3_121)": {"HSE06": 3.06, "r²SCAN+rVV10": 3.28, "rev-vdW-DF2": 3.07}, "on the two limits": "They are lower bounds, since a guest's own compounds with the host's elements may form first, which can raise them by several eV.", "Mo-rich, with Ag from fcc Ag": {"HSE06": 1.91, "r²SCAN+rVV10": 2.26, "rev-vdW-DF2": 2.14}, "Se-rich, with Ag from fcc Ag": {"HSE06": 3.06, "r²SCAN+rVV10": 3.28, "rev-vdW-DF2": 3.07}}, "charge_with_the_Fermi_level_at_mid_gap": {"HSE06": "0", "screened hybrid": "0", "r²SCAN+rVV10": "0", "rev-vdW-DF2": "0"}, "charges_stable_within_the_gap": {"HSE06": [1, 0, -1], "screened hybrid": [1, 0, -1]}, "charge_transition_levels": [{"transition": "(+1/0)", "from_the_vacuum_eV": {"HSE06": -5.1, "screened hybrid": -5.09, "r²SCAN+rVV10": -5.11, "rev-vdW-DF2": -5.07, "r²SCAN+rVV10 with spin–orbit coupling": -5.1}, "above_the_valence_band_eV": {"HSE06": 0.62, "screened hybrid": 0.89, "r²SCAN+rVV10": 0.47, "rev-vdW-DF2": 0.47, "r²SCAN+rVV10 with spin–orbit coupling": 0.38}, "below_the_conduction_band_eV": {"HSE06": 1.36, "screened hybrid": 1.54, "r²SCAN+rVV10": 1.1, "rev-vdW-DF2": 1.03, "r²SCAN+rVV10 with spin–orbit coupling": 1.08}}, {"transition": "(0/-1)", "from_the_vacuum_eV": {"HSE06": -4.28, "screened hybrid": -4.24, "r²SCAN+rVV10": -4.26, "rev-vdW-DF2": -4.2, "r²SCAN+rVV10 with spin–orbit coupling": -4.26}, "above_the_valence_band_eV": {"HSE06": 1.44, "screened hybrid": 1.74, "r²SCAN+rVV10": 1.32, "rev-vdW-DF2": 1.33, "r²SCAN+rVV10 with spin–orbit coupling": 1.22}, "below_the_conduction_band_eV": {"HSE06": 0.54, "screened hybrid": 0.69, "r²SCAN+rVV10": 0.25, "rev-vdW-DF2": 0.16, "r²SCAN+rVV10 with spin–orbit coupling": 0.24}}], "agreement_of_the_methods": "HSE06, r²SCAN+rVV10 and rev-vdW-DF2 agree on the sign of the formation energy from the elements, and span 0.22 eV, or 7% of the largest. HSE06, screened hybrid, r²SCAN+rVV10 and rev-vdW-DF2 agree on its charge at mid-gap. From the vacuum, the 4 functionals' (+1/0) levels span 0.04 eV, or 2% of HSE06's gap. From the vacuum, the 4 functionals' (0/-1) levels span 0.08 eV, or 4% of HSE06's gap.", "states": [{"charge": 1, "method": "HSE06", "net_spin_μB": 0, "structure": "One Ag lies 0.48 Å outwards from a site of Se, with 3 Mo at 2.85 Å.", "Bader_charges_e": ["Ag +0.11"], "one_electron_levels_in_the_gap_eV": {"HSE06": ["1.31 (×2): empty, 67% on Mo, 26% on Se, 7% on Ag"], "r²SCAN+rVV10 with spin–orbit coupling": ["0.79 (×4): empty"]}, "charge_correction_eV": 0.77, "nearest_atoms": ["Ag 0.00 0.00 2.09", "Mo 0.00 -1.86 -0.08", "Mo 1.60 0.93 -0.08", "Mo -1.61 0.93 -0.08", "Se 1.60 2.79 1.61", "Se -3.22 0.00 1.61", "Se 1.61 -2.78 1.61", "Se 3.21 0.00 1.61", "Se -1.62 -2.78 1.61", "Se -1.61 2.79 1.61", "Se 0.00 0.00 -1.73"]}, {"charge": 0, "method": "HSE06", "net_spin_μB": 1, "structure": "One Ag lies 0.44 Å outwards and 0.05 Å sideways from a site of Se, with 3 Mo at 2.83 and 2.85 (×2) Å.", "largest_moments_μB": ["Mo 0.54", "Mo 0.51", "Mo -0.11", "Mo -0.08"], "Bader_charges_e": ["Ag +0.09"], "one_electron_levels_in_the_gap_eV": {"HSE06": ["0.57: up, filled, 65% on Mo, 28% on Se, 7% on Ag", "1.51: up, empty, 69% on Mo, 24% on Se, 7% on Ag", "1.64: down, empty, 67% on Mo, 25% on Se, 8% on Ag", "1.79: down, empty, 65% on Mo, 28% on Se, 7% on Ag"], "r²SCAN+rVV10 with spin–orbit coupling": ["0.61: filled", "1.00: empty", "1.13: empty", "1.25: empty"]}, "nearest_atoms": ["Ag 0.00 0.00 2.04", "Mo 0.01 -1.88 -0.07", "Mo 1.68 0.86 -0.10", "Mo -1.66 0.87 -0.11", "Se -1.61 2.73 1.60", "Se 1.63 2.72 1.60", "Se -1.61 -2.82 1.61", "Se 1.63 -2.82 1.62", "Se 3.25 -0.06 1.62", "Se -3.24 -0.06 1.62", "Se 0.01 -0.03 -1.73"]}, {"charge": -1, "method": "HSE06", "net_spin_μB": 2, "structure": "One Ag lies 0.39 Å outwards from a site of Se, with 3 Mo at 2.84 Å.", "largest_moments_μB": ["Mo 0.68", "Mo 0.68", "Mo 0.68", "Mo -0.13", "Mo -0.13", "Mo -0.13", "Ag 0.10"], "Bader_charges_e": ["Ag +0.06"], "one_electron_levels_in_the_gap_eV": {"HSE06": ["0.73 (×2): up, filled, 67% on Mo, 26% on Se, 7% on Ag"], "r²SCAN+rVV10 with spin–orbit coupling": ["0.81 (×2): filled"]}, "charge_correction_eV": 0.68, "nearest_atoms": ["Ag 0.00 0.00 1.98", "Mo 0.00 -1.92 -0.11", "Mo -1.66 0.96 -0.11", "Mo 1.66 0.96 -0.11", "Se 1.61 -2.79 1.60", "Se 3.22 0.00 1.61", "Se -3.23 0.00 1.60", "Se -1.61 2.79 1.60", "Se 1.61 2.79 1.60", "Se -1.62 -2.79 1.60", "Se 0.00 0.00 -1.72"], "next_states_found": [{"higher_by_eV": {"HSE06": 0.19}, "net_spin_μB": 0, "structure": "One Ag lies 0.39 Å outwards from a site of Se, with 3 Mo at 2.82 (×2) and 2.88 Å. Its moments are opposed (a broken-symmetry state), so this isn't a true gap between multiplets."}, {"higher_by_eV": {"HSE06": 0.36}, "net_spin_μB": 0, "structure": "One Ag lies 0.41 Å outwards and 0.08 Å sideways from a site of Se, with 3 Mo at 2.81 (×2) and 2.85 Å and 1 Se at 3.18 Å."}]}], "run_times": ["r²SCAN+rVV10 single point in our DFT code (48 atoms): 16 s on 4 vCPUs (AMD EPYC).", "r²SCAN+rVV10 rough relaxations of the search, up to eight in turn, in our DFT code, 17 runs (48 atoms): 44 to 2,629 s each on 4 vCPUs (AMD EPYC, Intel Xeon).", "relaxations with a learned potential, and not DFT (48 atoms): 7 s on one shared H100.", "relaxations with the learned potential PET-MAD, and not DFT (48 atoms): 103 s on 16 vCPUs (AMD EPYC).", "r²SCAN+rVV10 single point in our DFT code, 6 runs (108 atoms): 37 to 216 s each on 16 vCPUs (AMD EPYC, Intel Xeon).", "r²SCAN+rVV10 relaxation in our DFT code, 9 runs (108 atoms): 75 to 745 s each on 16 vCPUs (AMD EPYC, AMD EPYC 9755, Intel Xeon).", "HSE06 single point in our DFT code (108 atoms): 18 s on one H200.", "HSE06 relaxation in our DFT code, 6 runs (108 atoms): 13 to 32 s each on one H100.", "HSE06 search for a lower electronic state in our DFT code, 4 runs (108 atoms): 46 to 66 s each on one H100.", "r²SCAN+rVV10 search for a lower electronic state in our DFT code, 5 runs (108 atoms): 293 to 2,212 s each on 16 vCPUs (AMD EPYC, Intel Xeon).", "screened hybrid single point in our DFT code (108 atoms): 23 s on one H200.", "screened hybrid single point with a search for a lower electronic state in our DFT code, 4 runs (108 atoms): 42 to 173 s each on one H100.", "rev-vdW-DF2 single point in our DFT code (108 atoms): 30 s on 16 vCPUs (AMD EPYC).", "rev-vdW-DF2 relaxation with a search for a lower electronic state in our DFT code, 4 runs (108 atoms): 127 to 778 s each on 16 vCPUs (AMD EPYC, Intel Xeon).", "r²SCAN+rVV10 spin–orbit single point in our DFT code (108 atoms): 14 s on one H200.", "r²SCAN+rVV10 spin–orbit single point with a search for a lower electronic state in our DFT code, 4 runs (108 atoms): 20 to 58 s each on one H100."]}